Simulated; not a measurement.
{"formula": "NiPd2Sn8", "space_group": "P-1", "property": "relaxed structure and formation energy", "method": {"name": "r²SCAN", "program": "dft", "known_error": "On alloys and other crystals with few anions or none in our tests, it missed measured formation enthalpies by 0.05 eV per atom and volumes by 1.5% on average. Its competing phases and elements may have used any of our builds. Put on one zero, their energies agreed within 0.13 meV per atom in nine of ten, but about one magnetic run in fifty ended in another state."}, "notes": ["A learned potential took the relaxation's first steps, and DFT finished it. No distortion of lower symmetry was looked for, except any that an order of spins or orbitals brings, so the crystal may be unstable against one.", "The values with spin–orbit coupling rest on a further run, with no atom moved. All the others leave it out.", "The hull is built from a list of measured and predicted phases of these elements, in the same method. Most of those were relaxed by a learned potential and then loosely by DFT, which in a few left the potential's cell as it was.", "In our tests the cohesive energies of 22 transition metals missed by 0.4 eV per atom on average, and a compound carries its elements' errors in proportion.", "The states at the Fermi level are averaged over about 0.1 eV.", "A label such as Sn1 counts that element's sites, in the structure's order.", "Our list of phases has no other structure of this formula, so none was compared.", "r²SCAN puts grey tin, the reference for Sn, about 0.1 eV per atom too far below white tin, the metal (against the real difference in Mehl et al., arXiv:2010.07168). So a metal's formation energy can be about 0.1 eV too high for each Sn atom, as our fit to measured intermetallics also finds, with a wide scatter. That changes its energy above the hull only where elemental Sn is a competing phase."], "structure": {"cell": {"a": 5.234, "b": 6.6, "c": 8.255, "alpha": 72.54, "beta": 89.55, "gamma": 74.45}, "sites": [["Ni", "1a", 0, 0, 0], ["Pd", "2i", 0.1819, 0.4144, 0.3928], ["Sn", "2i", 0.1783, 0.128, 0.2218], ["Sn", "2i", 0.236, 0.1956, 0.7548], ["Sn", "2i", 0.2795, 0.7212, 0.5429], ["Sn", "2i", 0.362, 0.6331, 0.1027]], "relaxed_in": "r²SCAN", "before_relaxation": {"source": "a calculated one from the Alexandria database", "space_group": "P-1", "cell": {"a": 5.314, "b": 6.395, "c": 8.505, "alpha": 71.56, "beta": 89.97, "gamma": 75.88}, "sites": [["Ni", "1a", 0, 0, 0], ["Pd", "2i", 0.1756, 0.4169, 0.396], ["Sn", "2i", 0.1822, 0.1509, 0.2039], ["Sn", "2i", 0.2364, 0.1771, 0.7433], ["Sn", "2i", 0.283, 0.7406, 0.5455], ["Sn", "2i", 0.3701, 0.634, 0.106]]}}, "values": {"formation_energy_eV_per_atom": -0.108, "energy_above_hull_meV_per_atom": 115, "cohesive_energy_eV_per_atom": 3.65, "band_gap_eV": 0.0, "states_at_fermi_level_per_eV_per_atom": 0.48, "unenhanced_sommerfeld_coefficient_mJ_per_K2_per_mol_of_atoms": 1.13, "density_g_per_cm3": 7.76, "volume_Å3_per_atom": 23.75, "magnetic_order": "none", "formation_energy_with_spin_orbit_eV_per_atom": -0.103, "band_gap_with_spin_orbit_eV": 0.0, "states_at_fermi_level_with_spin_orbit_per_eV_per_atom": 0.48, "dimensions_of_bonding": 3, "is_polar": false, "nearest_neighbours_Å": {"Ni–Sn": 2.51, "Pd–Sn": 2.68}, "neighbours": {"Ni": "6 Sn (2 at 2.51, 2 at 2.55 and 2 at 2.56 Å) [octahedron, angles 82 to 98°]", "Pd": "7 Sn at 2.68 to 2.88 Å and 1 Pd at 2.83 Å", "Sn1": "1 Ni at 2.51 Å, 1 Pd at 2.68 Å (Ni–Sn–Pd 155°) and 3 Sn (1 at 3.08, 1 at 3.20 and 1 at 3.21 Å)", "Sn2": "1 Ni at 2.56 Å, 2 Pd at 2.83 and 2.88 Å and 7 Sn at 3.03 to 3.55 Å", "Sn3": "3 Pd (1 at 2.72, 1 at 2.79 and 1 at 2.82 Å) and 7 Sn at 3.08 to 3.55 Å", "Sn4": "1 Ni at 2.55 Å, 1 Pd at 2.71 Å and 4 Sn at 2.91 to 3.36 Å"}, "lowest_mixture_of_other_formulas": [{"formula": "PdSn2", "space_group": "Fm-3m", "share_of_atoms": 0.545, "formation_energy_eV_per_atom": -0.338, "structure_is_by_analogy": true}, {"formula": "Sn", "share_of_atoms": 0.273}, {"formula": "NiSn", "space_group": "P6_3/mmc", "share_of_atoms": 0.182, "formation_energy_eV_per_atom": -0.21}], "energy_above_that_mixture_meV_per_atom": 115}, "notes_on_the_results": {"notes": ["The formation energy is relative to ferromagnetic fcc Ni, fcc Pd (ferromagnetic in r²SCAN, unlike the real metal; the moments lower that metal by about 10 meV per Pd atom) and grey Sn.", "The PdSn₂ in the mixture lies 7 meV per atom below a measured form, which is in space group I4_1/acd (COD 1536200).", "No moments survive from a start with parallel spins."]}, "run_times": {"relaxation_and_ground_state": ["The learned potential PET-OMat, first guess at the structure, which DFT may not use (11 atoms): 18 s on 4 vCPUs (AMD EPYC).", "r²SCAN single point (11 atoms, 48 k-points, spin-polarised): 19 s on 4 vCPUs (Intel Xeon).", "r²SCAN single point, 3 runs (11 atoms): from 8 s (140 k-points, light settings) to 29 s (350 k-points) on 16 vCPUs (Intel Xeon), summing to 60 s.", "r²SCAN relaxation, 2 runs (11 atoms, 8 steps): 16 s (140 k-points) and 92 s (350 k-points) on 16 vCPUs.", "r²SCAN single point with band energies (11 atoms, 192 k-points, bands at 474 k-points): 73 s on 16 vCPUs (Intel Xeon).", "r²SCAN single point with density of states (11 atoms, 72 k-points, 576-point k-mesh for the density of states): 8 s on 16 vCPUs (AMD EPYC).", "r²SCAN+SOC single point with density of states (11 atoms, 72 k-points, 576-point k-mesh for the density of states): 38 s on 16 vCPUs (AMD EPYC).", "Together these used 79 vCPU-minutes."]}}